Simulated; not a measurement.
{"formula": "ZnIn2S4", "space_group": "Fd-3m", "property": "point defect", "of": {"defect": "S on In's site"}, "method": {"name": "r²SCAN supercell at one k-point, searched from several starting structures in PBEsol, corrected for its size, and set against HSE06's band edges", "program": "VASP 6.6.1, with our DFT code for the band edges and the permittivity, and pydefect 0.10.1 for the correction"}, "notes": ["Only the nearest neighbours are listed, so longer bonds may be left out.", "The remaining notes are on the crystal's structure and ground state.", "The gap in r²SCAN is typically 20 to 30% too narrow, by our tests."], "caution": "Some of these results are doubtful; see the notes after them.", "values": {"host_band_gap_eV": 2.36, "stable_charges": [1, 0, -1], "transition_levels": [{"charges": "+1/0", "above_valence_band_eV": 1.12, "below_conduction_band_eV": 1.24}, {"charges": "0/-1", "above_valence_band_eV": 1.79, "below_conduction_band_eV": 0.57}], "formation_energy_with_fermi_level_at_valence_band_top_eV": {"+1": 1.16, "0": 2.28, "-1": 4.07}, "formation_energy_with_fermi_level_in_mid_gap_eV": 2.28, "growth_for_these_energies": {"favours_the_defect": "most", "chemical_potentials_from_elements_at_0_K_eV": {"S": 0.0, "In": -1.92}, "in_equilibrium_with": ["elemental S", "solid In₂S₃ from the Materials Project"]}, "opposite_growth": {"chemical_potentials_from_elements_at_0_K_eV": {"S": -1.03, "In": -0.38}, "in_equilibrium_with": ["solid In₂S₃ from the Materials Project", "solid InS from the Materials Project"], "adds_to_formation_energy_eV": 2.57}, "unpaired_electrons": {"+1": 0, "0": 1, "-1": 0}, "capture_of_a_carrier": {"charge_before": 1, "captures": "electron", "zero_phonon_line_eV": 1.24, "relaxation_energy_eV": 1.2, "mean_phonon_energy_meV": 15, "huang_rhys_factor": 80.2, "classical_barrier_to_nonradiative_capture_eV": 0.0, "emission_peak_if_radiative_eV": null, "emission_width_at_300_K_eV": null}}, "structure": {"origin_choice": 2, "cell": {"a": 10.641}, "sites": [["Zn", "8a", 0.125, 0.125, 0.125], ["In", "16d", 0.5, 0.5, 0.5], ["S", "32e", 0.254, 0.254, 0.254]], "relaxed_in": "r²SCAN", "starting_structure": "a calculated one from the Materials Project"}, "ground_state": {"method": "r²SCAN", "program": "our DFT code", "energy_above_hull_meV_per_atom": 0, "magnetic_order": "none"}, "notes_on_the_results": {"notes": ["Charges from +3 to −1 were calculated, in a supercell of 56 atoms whose images lie 10.6 Å apart. There, at one mean-value k-point, away from Γ, VASP relaxed 19 defect structures with PBEsol, and then, with r²SCAN, the best at each charge that the defect held. A relaxation stops, often at its first step in the second functional, once it is predicted to gain under 4 meV more in the first or 8 meV in the second, and that gain is counted. One that runs out of steps may have up to 50 meV left. The size correction (after Kumagai and Oba) uses a static permittivity of 13.0.", "Aligned by the mean electrostatic potential, HSE06's valence-band top lies 0.37 eV below r²SCAN's, and its conduction-band bottom 0.12 eV above r²SCAN's, whose gap is 1.87 eV with the supercell's settings. Unless it is said below, a deep level stays put while those edges move, so its depth changes by that edge's shift.", "At a charge of +1, it has 6 S at 2.44 to 2.52 Å, where In had 6 S at 2.62 Å. At a charge of 0, with one unpaired electron and 83% of the atoms' spin on three S, it has 2 S at 2.08 Å, where In had 6 S at 2.62 Å (of which 4 S are now 2.87 to 3.08 Å away), and lies 0.7 Å off the site. At a charge of −1, it has 2 S at 2.03 to 2.14 Å, where In had 6 S at 2.62 Å (of which 4 S are now 2.90 to 3.54 Å away), and lies 1.2 Å off the site.", "At a charge of +1 the defect can capture an electron from the conduction-band bottom, which frees 1.24 eV. The atoms then move, by 7.4 amu^½ Å in mass-weighted distance, and give 1.20 eV to phonons, so the emission peaks at 0.04 eV. Of that relaxation, 0.12 eV is the correction for the cell's size, mostly for the ions' polarisation beyond it. The motion and its forces are only those within the cell. By the forces that set off that motion, the phonons' mean energy is 15 meV, and so the Huang–Rhys factor is 80. That makes the band 0.32 eV wide at half its height in the cold, and 0.59 eV at 300 K. The two states' parabolas cross 0.00 eV up, which is the classical barrier to capture without light. Any error in HSE06's gap passes into these energies. Stiff modes rule the phonons' mean energy, so the Huang–Rhys factor is a lower bound. By these energies so much of what the capture frees goes to phonons that it would hardly give light, so its peak and width are only for information. In our tests in GaN, this method's emission peaks were 0.15 to 0.9 eV too low."], "on_the_method": {"known_error": "This sort of defect wasn't checked systematically, but donors' levels deeper than 0.1 eV were 0.4 eV from measured ones on average, and anion vacancies' 0.6 eV; formation energies were 0.5 eV off for Schottky and Frenkel pairs, nearly all in halides, and a like calculation of neutral oxygen vacancies was 0.8 eV off."}}, "run_times": {"this_property": ["Our DFT code, r²SCAN single point (14 atoms, 3×3×3 k-mesh): 7 s on 4 vCPUs (Intel Xeon).", "Our DFT code, HSE06 single point with band energies (14 atoms, 3×3×3 k-mesh, bands at 1 k-point): 37 s on 16 vCPUs (Intel Xeon).", "Our DFT code, r²SCAN single point with band energies (14 atoms, 4×4×4 k-mesh, bands at 4 k-points): 8 s on 4 vCPUs (Intel Xeon).", "Our DFT code, r²SCAN DFPT Γ-point phonons, permittivity and Born charges with their ground state (14 atoms, 4×4×4 k-mesh, further k-points of its own for the field's response): 37 s on 16 vCPUs (AMD EPYC).", "pydefect, finite-size charge corrections, 19 runs: 2 to 3 s each on 4 vCPUs, summing to 51 s.", "Its runs, timed or not, include those on the perfect crystal, and any on an element, but not those behind its hull of competing phases."]}}